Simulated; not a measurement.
{"series": "Ta(CH3)*, on the clean faces of conductors", "what_changes": "the face", "about": "These values are gathered from the members' own records, and the series may have further members that aren't given here. A pair of members is compared in the methods that have both. The methods disagree on it if two put it in opposite orders, each by more than any stated margin, and it's otherwise too close to tell if one is within that margin. Signs are counted likewise. A percentage is null where the mean size is within the margin. Agreement between methods doesn't show that they're right.", "quantities": [{"quantity": "the energy of Ta(solid) + CH4(g) → Ta(CH3)* + 0.5 H2(g), in eV", "methods_and_checks": ["Plane-wave PAW DFT. rev-vdW-DF2 made the structures and vibrations, from starts that learned potentials proposed, and r²SCAN+rVV10, optB88-vdW and RPBE are single points on those structures. optB88-vdW is close kin to rev-vdW-DF2, so their agreement shows little, and RPBE has no dispersion, so it binds large fragments too weakly. A star marks what is adsorbed. Each fragment is alone in its cell on a clean face, where a film that grows is crowded and rough. Energies are electronic, with no zero-point energy unless they say so. Against 9 binding energies of H, O and small molecules on Ru, Rh and Ir, derived from measurements, the mean absolute error was 0.33 eV (29% of the mean size) in rev-vdW-DF2, 0.49 (43%) in r²SCAN+rVV10, 0.33 (29%) in optB88-vdW and 0.29 (25%) in RPBE. In rev-vdW-DF2, all of them were too strong. RPBE's error is mostly that of NH₃ and two alkanes, which it binds too weakly or not at all. In rev-vdW-DF2, 7 differences between them of over 0.2 eV (0.61 on average) were 25% off, and 100% had the right sign. So rev-vdW-DF2 missed our pass mark (0.2 eV and 25%, with differences under 50% off and 85% right in sign). Trends between faces are barely tested. No measured case had a halogen, a precursor or a large ligand, or was on Mo or a compound. In all 26 whole reactions that were checked against tabulated enthalpies (of metal halides, carbonyls and RuO₄), all four methods put the way from the gaseous precursor to the film too far uphill, by a mean 1.6 to 1.9 eV a molecule (47% to 57% of the mean size). Their spread doesn't show this error, and how it's shared among the steps is unknown."], "members": [{"member": "Al₃Ta(110)", "rev-vdW-DF2": 2.06, "r²SCAN+rVV10": 2.16, "optB88-vdW": 1.98, "RPBE": 2.18}, {"member": "TaSi₂(10-12)", "rev-vdW-DF2": 0.5, "r²SCAN+rVV10": 0.34, "optB88-vdW": 0.51, "RPBE": 0.53}, {"member": "ε-TaN(10-11)", "rev-vdW-DF2": 0.87, "r²SCAN+rVV10": 0.84, "optB88-vdW": 0.79, "RPBE": 1.15}], "agreement": {"margin": 0.05, "all methods but RPBE": {"on_each_member's_sign": {"agree": 3, "disagree": 0}, "on_each_pair's_order": {"agree": 3, "disagree": 0}}, "all methods": {"on_each_member's_sign": {"agree": 3, "disagree": 0}, "on_each_pair's_order": {"agree": 3, "disagree": 0}}, "r²SCAN+rVV10 against rev-vdW-DF2": {"on_each_member's_sign": {"agree": 3, "disagree": 0}, "on_each_pair's_order": {"agree": 3, "disagree": 0}, "mean_difference": -0.03, "mean_absolute_difference_as_percent_of_the_mean_size": 8.5, "mean_absolute_difference_in_changes_between_members_as_percent_of_their_mean_size": 16.7}, "optB88-vdW against rev-vdW-DF2": {"on_each_member's_sign": {"agree": 3, "disagree": 0}, "on_each_pair's_order": {"agree": 3, "disagree": 0}, "mean_difference": -0.05, "mean_absolute_difference_as_percent_of_the_mean_size": 5.0, "mean_absolute_difference_in_changes_between_members_as_percent_of_their_mean_size": 5.8}, "RPBE against rev-vdW-DF2": {"on_each_member's_sign": {"agree": 3, "disagree": 0}, "on_each_pair's_order": {"agree": 3, "disagree": 0}, "mean_difference": 0.143, "mean_absolute_difference_as_percent_of_the_mean_size": 12.5, "mean_absolute_difference_in_changes_between_members_as_percent_of_their_mean_size": 16.0}}}]}